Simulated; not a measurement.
{"formula": "SrCd2Sb2", "space_group": "P-3m1", "property": "surface energy and band edges", "of": {"face": "(0 0 0 1)", "termination": "Cd, with Sb at 0.93 Å beneath it as cut"}, "method": {"name": "r²SCAN+rVV10 on a slab, with HSE06 for the band edges that are marked so", "program": "dft", "known_error": "In our tests on ten faces, ionisation energies were on average 0.4 eV off in HSE06 and 0.8 in r²SCAN, and up to 1.1 and 1.7 too low (MgO), and seven faces' affinities 0.3 and 0.4 eV off on average, and up to 0.9 and 1.2; the surface energy is untested."}, "notes": ["The cut breaks 10.4 Cd–Sb (2.97 Å) bonds per nm², besides 15.5 Cd–Cd (3.41 Å) contacts, for the two new faces together.", "The slab is bare and stoichiometric. A learned potential (PET-OMat) chose its cut and starting positions, from which r²SCAN+rVV10 relaxed it, with its middle held. A reconstruction may have been missed.", "The remaining notes are on the crystal's structure and ground state.", "The ground state's two gaps alone don't show whether spin–orbit coupling has inverted the bands.", "With spin–orbit coupling a gap in r²SCAN+rVV10 is usually too narrow, unless the bands are inverted, so it needn't be nearer the real one than the gap without."], "caution": "Some of these results are doubtful; see the notes after them.", "values": {"surface_energy_J_per_m2": 0.52, "ionisation_energy_eV": 4.23, "electron_affinity_eV": 3.86, "ionisation_energy_hse06_eV": 4.23, "electron_affinity_hse06_eV": 3.59, "gap_at_face_eV": 0.38, "tensile_surface_stress_averaged_over_directions_N_per_m": 0.0, "outer_atoms_move_out_from_slab_middle_A": {"Cd": -0.3}}, "structure": {"cell": {"a": 4.723, "c": 7.816}, "sites": [["Sr", "1a", 0, 0, 0], ["Cd", "2d", "1/3", "2/3", 0.3691], ["Sb", "2d", "1/3", "2/3", 0.7496]], "relaxed_in": "r²SCAN+rVV10", "starting_structure": "a measured one from the Crystallography Open Database", "slab": {"atoms": 15, "thickness_A": 23.4, "surface_cell": {"a": 4.72, "b": 4.72, "gamma": 120.0}}}, "ground_state": {"method": "r²SCAN+rVV10", "program": "dft", "energy_above_hull_meV_per_atom": 0, "magnetic_order": "none"}, "notes_on_the_results": {"notes": ["The values leave out spin–orbit coupling, which takes the crystal's gap from 0.38 to 0.16 eV, and can move both band edges. If it inverts the bands, the real face may have states that cross the gap.", "The remaining notes are on the crystal's structure and ground state.", "In r²SCAN+rVV10, a gap as narrow as this crystal's is often half the real one, or less."]}, "run_times": {"this_property": ["The learned potential PET-OMat, first guess at the structure, which DFT may not use (5 atoms): 8 s on 4 vCPUs (AMD EPYC).", "The learned potential PET-OMat, screening and relaxations of candidate slabs, 3 runs (at most 128 atoms): from 27 s (1 face) to 3.3 min (12 faces) on 16 vCPUs, summing to 4.7 min.", "r²SCAN+rVV10 relaxation in a fixed cell, 2 runs (cell with vacuum): 23 s (10 atoms, 25 k-points, 4 steps) and 51 s (20 atoms, 15 k-points, 5 steps) on 4 vCPUs.", "r²SCAN+rVV10 relaxation in a fixed cell, 6 runs (cell with vacuum): from 8 s (15 atoms, 25 k-points, 2 steps) to 2.4 min (80 atoms, 6 k-points, 4 steps) on 16 vCPUs, summing to 5.5 min.", "r²SCAN+rVV10 single point, 9 runs: from 5 s (5 atoms, 180 k-points) to 79 s (20 atoms, 36 k-points, cell with vacuum) on 4 vCPUs, summing to 4.0 min.", "r²SCAN+rVV10 single point, 7 runs (cell with vacuum): from 18 s (30 atoms, 8 k-points) to 58 s (40 atoms, 18 k-points) on 16 vCPUs, summing to 4.4 min.", "r²SCAN+rVV10 single point with band energies, 4 runs (cell with vacuum): from 10 s (15 atoms, 36 k-points, bands at 12 k-points) to 98 s (80 atoms, 9 k-points, bands at 12 k-points) on 16 vCPUs, summing to 3.7 min.", "r²SCAN+rVV10 single point with band energies (5 atoms, 144 k-points, bands at 1 k-point): 11 s on 4 vCPUs (AMD EPYC).", "HSE06 single point with band energies (5 atoms, 144 k-points, bands at 3 k-points): 19 s on 16 vCPUs (AMD EPYC).", "HSE06 single point, 4 runs (cell with vacuum): from 21 s (10 atoms, 16 k-points) to 7.1 min (60 atoms, 4 k-points) on 16 vCPUs (Intel Xeon), summing to 12 min.", "Together these used 8.6 vCPU-hours.", "These runs were for 4 cuts of its faces together."]}}